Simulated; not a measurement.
{"formula": "Ta3NbS6", "space_group": "P6_322", "property": "magnetic ground state among collinear orders", "method": {"name": "r²SCAN", "program": "dft", "known_error": "On insulators without a U in our tests, it told rightly whether a magnet has a net moment or is an antiferromagnet in 124 of 135, missed measured ordered moments by 0.4 μB on average, and gave an order to 9 of 22 that really have none. Its competing phases and elements may have used any of our builds. Put on one zero, their energies agreed within 0.13 meV per atom in nine of ten, but about one magnetic run in fifty ended in another state."}, "notes": ["The moments are spins alone, and a site's is that within a sphere whose radius is about 0.4 of its atom's shortest bond.", "A label such as Ta2 counts that element's sites, in the structure's order.", "The values with spin–orbit coupling rest on a further run, with no atom moved and the spins started along c. All the others leave it out."], "caution": "Some of these results are doubtful; see the notes after them.", "values": {"magnetic_order": "antiferromagnetic", "kind_of_order_is_decided_in_this_method": true, "net_moment_μB_per_formula_unit": 0.0, "site_moments_μB": {"Ta2": [0.04, -0.04], "Nb": [1.13, -1.13]}, "with_spin_orbit": {"sizes_of_spin_moments_μB": {"Nb": 1.13}}, "without_it_on_the_same_k_points": {"sizes_of_spin_moments_μB": {"Nb": 1.13}}, "list_of_orders": [{"order": "the ground state's order (spins opposed in none of the Nb–Nb pairs at 5.77 Å and all at 7.19 Å)", "energy_meV_per_magnetic_atom": -18.1}, {"order": "spins opposed in 2/3 of the Nb–Nb pairs at 5.77 Å and 1/3 at 7.19 Å", "energy_meV_per_magnetic_atom": -15.2}, {"order": "spins opposed in 2/3 of the Nb–Nb pairs at 5.77 Å and half at 7.19 Å", "energy_meV_per_magnetic_atom": -12.4}, {"order": "spins opposed in none of the Nb–Nb pairs at 5.77 Å and half at 7.19 Å", "energy_meV_per_magnetic_atom": -9.9}, {"order": "parallel spins", "energy_meV_per_magnetic_atom": 0}]}, "structure": {"cell": {"a": 5.774, "c": 12.749}, "sites": [["Ta", "2a", 0, 0, 0], ["Ta", "4f", "1/3", "2/3", 0.5015], ["Nb", "2c", "1/3", "2/3", 0.25], ["S", "12i", 0.0002, 0.3318, 0.8772]], "relaxed_in": "r²SCAN", "starting_structure": "a calculated one from the Open Quantum Materials Database"}, "ground_state": {"method": "r²SCAN", "program": "dft", "energy_above_hull_meV_per_atom": 0}, "notes_on_the_results": {"notes": ["By their coarse meshes of k-points, the list's energies can be several meV off.", "Spins are parallel out to 5.77 Å, and opposed in all of the Nb–Nb pairs at 7.19 Å and in all at 9.22 Å. The spins form alternating (001) layers, 6.4 Å apart.", "This is the lowest state found from seven collinear starts. The list's distances and energies, per Nb, are from rougher runs with fewer k-points, on the structure relaxed from parallel spins. With the full k-points, and relaxed only where that promised a gain, this state lies 18.2 meV per Nb below parallel spins. Relaxing this order promised next to no gain, so its structure is the one to which the parallel start relaxed. The list leaves out further states, from −9.4 up.", "Calculated moments can open a gap as narrow as this crystal's in one that is really a metal, as r²SCAN's do in TaSe₂, though a real gap may also be wider."]}}